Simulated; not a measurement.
{"formula": "VZn7", "space_group": "Fm-3m", "property": "magnetic ground state among collinear orders", "method": {"name": "r²SCAN", "program": "dft", "known_error": "On metals of V to Ni other than oxides and halides in our tests, it told rightly whether a magnet has a net moment or is an antiferromagnet in 82 of 96, made strong magnets' net moments 14% too large on average, and gave moments to 13 of 22 that have no magnetic order. Its competing phases and elements may have used any of our builds. Put on one zero, their energies agreed within 0.13 meV per atom in nine of ten, but about one magnetic run in fifty ended in another state."}, "notes": ["The moments are spins alone, and a site's is that within a sphere whose radius is about 0.4 of its atom's shortest bond.", "Plain r²SCAN's moments in the antiferromagnetic metals that we tested were about right where the measured ones are large, but 1 to 2 μB too high where those are about 2 μB or less. Plain r²SCAN also gives moments, small or large, to many metals that have no magnetic order."], "caution": "Some of these results are doubtful; see the notes after them.", "values": {"magnetic_order": "antiferromagnetic", "kind_of_order_is_decided_in_this_method": true, "net_moment_μB_per_formula_unit": 0.0, "site_moments_μB": {"V": [1.78, -1.78]}, "list_of_orders": [{"order": "the ground state's order (spins opposed in 2/3 of the V–V pairs at 5.41 Å)", "energy_meV_per_magnetic_atom": -49}, {"order": "parallel spins (0.5 μB on V)", "energy_meV_per_magnetic_atom": 0}, {"order": "spins opposed in half of the V–V pairs at 5.41 Å (1.2 μB on V)", "energy_meV_per_magnetic_atom": 2.5}, {"order": "no moments", "energy_meV_per_magnetic_atom": 8.2}]}, "structure": {"cell": {"a": 7.687}, "sites": [["V", "4a", 0, 0, 0], ["Zn", "4b", 0.5, 0.5, 0.5], ["Zn", "24d", 0, 0.25, 0.25]], "relaxed_in": "r²SCAN", "starting_structure": "a calculated one from the Alexandria database"}, "ground_state": {"method": "r²SCAN", "program": "dft", "energy_above_hull_meV_per_atom": 28}, "notes_on_the_results": {"notes": ["By their coarse meshes of k-points, the list's energies can be several meV off.", "Spins are opposed in 2/3 of the V–V pairs at 5.44 Å and in none at 7.69 Å. The spins form alternating (100) layers, 3.8 Å apart.", "This is the lowest state found from five collinear starts. The list's distances and energies, per V, are from rougher runs with fewer k-points, on the structure relaxed from parallel spins. With the two compared states relaxed and with the full k-points, this state lies 77 meV per V below parallel spins.", "In its magnetic order, a distortion strains the crystal by up to 1.2%, which is averaged out in the structure that is given."]}}